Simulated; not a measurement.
{"formula": "PbReO4F", "space_group": "C2/m", "property": "one free layer's structure and bands, and the energy to peel it off the crystal", "method": {"name": "r²SCAN+rVV10, with HSE06 for the gap that is marked so", "program": "dft", "known_error": "In our tests its exfoliation energies lay within the wide scatter of measurements for three crystals and 35% under the one measurement for a fourth, the gaps of 11 monolayers were on average a fifth narrower than tunnelling spectra give on a substrate (which itself narrows them), and the ionisation energies of three dichalcogenides were within 0.15 eV of the usual values on a substrate, so that with the narrow gaps their affinities came out 0.4 to 0.6 eV too large, while wide-gap BN's ionisation energy was 1.5 eV too small. Those tests were all without HSE06."}, "notes": ["Energies are for each Å² that the layer has in the crystal.", "Here k is in the reciprocal vectors of the layer's cell.", "The layer's other figures leave out spin–orbit coupling.", "The layer was relaxed with about 14 Å of vacuum between its images, keeping its symmetry, and wasn't tested for distortions or unstable vibrations. Its cell is converged to about 0.3% by its stress, with any steps made between relaxations in fixed cells.", "The space group and the ground state are the bulk crystal's, as are the sizes of the errors in the later notes, though their warnings about the method hold for the layer too.", "The remaining notes are on the crystal's structure and ground state.", "The gap in r²SCAN+rVV10 is typically 20 to 30% too narrow, by our tests.", "With spin–orbit coupling a gap in r²SCAN+rVV10 is usually too narrow, so it needn't be nearer the real one than the gap without."], "caution": "Some of these results are doubtful; see the notes after them.", "structure": {"free_layer": {"layer_group_in_its_standard_setting": "c2/m11", "cell": {"a": 7.509, "b": 8.073, "gamma": 117.71}, "columns": ["element", "x", "y", "height_Å"], "atoms": [["Pb", 0.086, 0.172, -1.397], ["Pb", 0.914, 0.828, 1.397], ["Re", 0.3633, 0.7267, -0.052], ["Re", 0.6367, 0.2733, 0.052], ["O", 0.4488, 0.8976, -1.25], ["O", 0.4396, 0.2582, -0.935], ["O", 0.8186, 0.2582, -0.935], ["O", 0.2565, 0.513, -0.86], ["O", 0.7435, 0.487, 0.86], ["O", 0.1814, 0.7418, 0.935], ["O", 0.5604, 0.7418, 0.935], ["O", 0.5512, 0.1024, 1.25], ["F", 0.9257, 0.8514, -0.777], ["F", 0.0743, 0.1486, 0.777]], "relaxed_in": "r²SCAN+rVV10"}, "bulk_crystal": {"cell": {"a": 9.666, "b": 7.869, "c": 7.353, "beta": 104.49}, "sites": [["Pb", "4i", 0.1902, 0, 0.1286], ["Re", "4i", 0.344, 0, 0.7171], ["O", "4i", 0.2303, 0, 0.4953], ["O", "4i", 0.4827, 0, 0.3007], ["O", "8j", 0.1824, 0.3223, 0.1549], ["F", "4i", 0.0338, 0, 0.8313]], "relaxed_in": "r²SCAN+rVV10", "starting_structure": "a calculated one from the Alexandria database"}}, "values": {"exfoliation_energy_meV_per_Å2": 16.3, "exfoliation_energy_meV_per_atom": 71, "exfoliation_energy_without_relaxing_the_layer_meV_per_Å2": 22.7, "layer_band_gap_eV": 4.49, "layer_gap_is_direct": null, "layer_least_direct_gap_eV": 4.5, "layer_least_direct_gap_at": "Γ", "layer_band_gap_hse06_eV": 5.3, "layer_band_gap_with_spin_orbit_eV": 4.33, "layer_ionisation_energy_eV": 7.54, "layer_electron_affinity_eV": 3.05, "layer_magnetic_order": "none", "layer_thickness_between_outermost_nuclei_Å": 2.79, "layer_strain_when_freed_percent": {"least": -7.5, "greatest": -4.6}, "layer_spacing_in_the_crystal_Å": 4.46, "shortest_contact_between_layers_Å": 2.79}, "ground_state": {"method": "r²SCAN+rVV10", "program": "dft", "energy_above_hull_meV_per_atom": 66, "magnetic_order": "none"}, "notes_on_the_results": {"notes": ["The layer changes its shape when it's freed, with atoms moving by up to 1.0 Å.", "The layer's gap comes out indirect, with its valence top at Γ and its conduction bottom at a point near k = (0, 0.19), but by under 0.1 eV, too little for the method to settle.", "In HSE06, by the DFT code, at the same positions and without spin–orbit coupling, the layer's gap is 5.30 eV, direct or nearly so. The crystal's gap in HSE06 is 4.28 eV.", "In the DFT code's r²SCAN+rVV10, the layer's gap is 4.33 eV with spin–orbit coupling and 4.49 eV without.", "The shortest contact between the crystal's layers is Pb–O, which may be partly a chemical bond, unlike those in the van der Waals crystals of our tests."]}, "run_times": {"this_property": ["r²SCAN+rVV10 single point, 9 runs (14 atoms): from 14 s (54 k-points) to 24 s (9 k-points, cell with vacuum) on 4 vCPUs (Intel Xeon), summing to 2.9 min.", "r²SCAN+rVV10 single point, 5 runs (14 atoms, 54 k-points): 8 to 12 s each on 16 vCPUs (Intel Xeon), summing to 50 s.", "r²SCAN+rVV10 relaxation in a fixed cell, 9 runs (14 atoms, 9 k-points, cell with vacuum): from 12 s (8 steps) to 33 s (10 steps) on 16 vCPUs (Intel Xeon), summing to 3.0 min.", "r²SCAN+rVV10 single point with band energies, 4 runs (14 atoms, 9 k-points, cell with vacuum): from 12 s (bands at 21 k-points) to 21 s (bands at 50 k-points) on 16 vCPUs (Intel Xeon), summing to 61 s.", "HSE06 single point with band energies (14 atoms, 9 k-points, bands at 4 k-points, cell with vacuum): 23 s on 32 vCPUs (Intel Xeon).", "HSE06 single point with band energies (14 atoms, 18 k-points, bands at 3 k-points): 18 s on 16 vCPUs (Intel Xeon).", "r²SCAN+rVV10+SOC single point with band energies, 2 runs (14 atoms, 9 k-points, cell with vacuum): 31 s (with a search for the band edges over many further k-points) and 33 s (bands at 13 k-points) on 16 vCPUs (Intel Xeon).", "Together these used 2.0 vCPU-hours."]}}